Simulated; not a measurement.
{"formula": "Sc3MnGa3Si2", "space_group": "P-62m", "property": "magnetocrystalline anisotropy and orbital moments", "method": {"name": "r²SCAN with spin–orbit coupling, in the projected form, by second variation, summed by tetrahedra", "program": "dft", "known_error": "On 20 ferromagnetic metals in our tests, given their measured structures and orders, it had the measured easy direction for 16 and the anisotropy constant within a factor of two for 10, but another order can reverse its sign. r²SCAN has no unique form for spins that can tilt. On 60 random magnets with small cells, in the DFT code but with smearing, older PAW data and coarser k-meshes, the spin–orbit part in its multicollinear form, which we trust less, differed from the projected form's by a median of 21%, and had the other sign for 6. In the projected form, second variation came within 10% of self-consistent runs for 56 of the 58 of those that had both."}, "notes": ["The anisotropy is for 0 K, and includes the dipolar energy. We haven't tested the orbital moments against measurements.", "The remaining notes are on the crystal's structure and ground state.", "r²SCAN can give a metal moments that are too large, or that the real one lacks, and can choose the wrong order."], "structure": {"cell": {"a": 6.641, "c": 3.969}, "sites": [["Sc", "3f", 0.4191, 0, 0], ["Mn", "1a", 0, 0, 0], ["Ga", "3g", 0.7527, 0, 0.5], ["Si", "2d", "1/3", "2/3", 0.5]], "relaxed_in": "r²SCAN", "starting_structure": "a calculated one from the Alexandria database"}, "values": {"anisotropy_constant_MJ_per_m3": 0.12, "anisotropy_energy_meV_per_magnetic_atom": 0.12, "easy_axis": "c", "direction_is_clear_of_the_k_point_error": true, "orbital_moments_μB": {"spins along c": {"Mn": 0.024}, "spins along a": {"Mn": 0.017}}}, "ground_state": {"method": "r²SCAN", "program": "dft", "energy_above_hull_meV_per_atom": 56, "magnetic_order": "antiferromagnetic"}, "notes_on_the_results": {"notes": ["In the calculated order, spins are opposed in all of the Mn–Mn pairs at 3.97 Å. The real crystal's pattern can be another.", "Spin–orbit coupling is added to the collinear state by second variation. In r²SCAN the spin moments within atomic spheres are Sc ±0.04, Mn ±3.11 μB.", "The easy axis is c. Spins at right angles to it, along a, cost 0.116 meV per magnetic atom more, so K = 0.122 MJ/m³, to within about 0.003 from the k-points and how they are summed.", "In meV per magnetic atom, the energy along a less that along c is made of +0.140 from spin–orbit coupling in second variation with smearing, +0.000 from removing the smearing and −0.024 from the dipolar fields between the atoms (without a sample's shape). Half the change in each element's spin–orbit energy is Sc −0.011, Mn +0.095, Ga +0.058, Si −0.001. That splits what two elements cause together equally between them, and would add up to the first part if second order were exact.", "Orbital moments are means over a site's atoms, projected on orthogonalised (Löwdin) atomic orbitals, in second variation, and positive where parallel to the atom's spin.", "The dipolar part is summed over the spin density of the run without spin–orbit coupling. It leaves out each atom's field on itself, taking an atom to be all the points that lie nearest to it. With touching spheres as the atoms, it would be −0.028 meV per magnetic atom, in place of −0.024.", "In its projected form, r²SCAN sees the spin density only along the direction that is being tested, so a tilt of the spins away from that direction has no exchange field.", "The finest k-mesh has 1,440 points. The directions' energies are summed on it by tetrahedra, which have no smearing but converge more slowly with the k-mesh. The density, the spin and orbital moments and the elements' shares have a Gaussian smearing of 0.1 eV. The PAW data and the cutoff, of 528 eV, are the defaults of the DFT code."]}, "run_times": {"this_property": ["r²SCAN single point (18 atoms, 180 k-points, spin-polarised): 65 s on 4 vCPUs (Intel Xeon).", "NumPy and SciPy, dipolar sum over the spin density: 18 s on 4 vCPUs (Intel Xeon).", "r²SCAN single point with force-theorem magnetic anisotropy, continued from the converged state (18 atoms, 180 k-points, 1,440-point k-mesh for the non-self-consistent bands, spin-polarised): 13 min on 4 vCPUs (Intel Xeon).", "Together these used 58 vCPU-minutes."]}}